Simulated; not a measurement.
{"formula": "Sr14Al8Ge3", "space_group": "R-3", "property": "surface energy and band edges", "of": {"face": "(0 0 0 1)", "terminations": ["Sr, with Al at 1.06 Å beneath it as cut", "Al, with 3 Sr at 0.15 Å beneath it as cut"]}, "method": {"name": "r²SCAN on a slab", "program": "dft"}, "notes": ["The slab's two sides differ, so its energy and stress are their means, and any pair of numbers is in the order of the terminations.", "The slab is bare and stoichiometric. A learned potential (PET-OMat) chose its cut."], "caution": "Some of these results are doubtful; see the notes after them.", "values": {"mean_surface_energy_J_per_m2": null, "ionisation_energy_eV": null, "electron_affinity_eV": null}, "structure": {"cell": {"a": 11.991, "c": 39.967}, "sites": [["Sr", "3a", 0, 0, 0], ["Sr", "3b", 0, 0, 0.5], ["Sr", "6c", 0, 0, 0.0903], ["Sr", "18f", 0.0027, 0.4938, 0.3032], ["Sr", "18f", 0.0117, 0.3705, 0.7856], ["Sr", "18f", 0.0211, 0.7309, 0.7841], ["Sr", "18f", 0.0902, 0.8748, 0.2896], ["Al", "6c", 0, 0, 0.2231], ["Al", "6c", 0, 0, 0.3598], ["Al", "18f", 0.0137, 0.8781, 0.1677], ["Al", "18f", 0.0582, 0.91, 0.4156], ["Ge", "18f", 0.0552, 0.535, 0.6161]], "relaxed_in": "r²SCAN", "starting_structure": "a measured one from the Crystallography Open Database", "slab": {"atoms": 100, "thickness_A": 26.6, "surface_cell": {"a": 11.99, "b": 11.99, "gamma": 120.0}}}, "ground_state": {"method": "r²SCAN", "program": "dft", "energy_above_hull_meV_per_atom": 0, "magnetic_order": "none"}, "notes_on_the_results": {"notes": ["As cut, the slab seems to have an electric field inside, from a polar cut or from charge that passes between its sides, and it wasn't relaxed. Another termination of this face needn't have one. Such a field tilts a slab's levels, and makes its energy depend on its thickness. So its figures are unreliable, and none is given as a value.", "The cut breaks 7.2 Sr–Ge (3.28 to 3.53 Å) and 4.8 Sr–Al (3.60 Å) bonds per nm², besides 8.0 Sr–Sr (3.61 to 4.04 Å) contacts, for the two new faces together.", "The remaining notes are on the crystal's structure and ground state.", "In r²SCAN, a gap as narrow as this crystal's is often half the real one, or less."], "on_the_method": {"known_error": "None applies, since it gives no value."}}, "run_times": {"this_property": ["The learned potential PET-OMat, first guess at the structure, which DFT may not use (50 atoms): 14 s on 4 vCPUs (AMD EPYC).", "The learned potential PET-OMat, screening and relaxations of candidate slabs, 4 runs: from 95 s (at most 128 atoms, 1 face) to 7.5 min (at most 128 atoms, 9 faces) on 16 vCPUs, summing to 15 min.", "r²SCAN single point, 24 runs: from 17 s (50 atoms, 3×3×3 k-mesh) to 6.3 min (100 atoms, 20 k-points, cell with vacuum) on 16 vCPUs (AMD EPYC), summing to 59 min.", "r²SCAN single point, 8 runs (150 atoms, 20 k-points, cell with vacuum): 3.9 to 9.0 min each on 32 vCPUs, summing to 48 min.", "r²SCAN relaxation in a fixed cell, 10 runs (cell with vacuum): from 2.8 min (100 atoms, 4 k-points, 6 steps) to 6.6 min (200 atoms, 4 k-points, 6 steps) on 16 vCPUs (AMD EPYC), summing to 49 min.", "r²SCAN relaxation in a fixed cell, 4 runs (150 atoms, 12 k-points, cell with vacuum): from 4.1 min (4 steps) to 9.2 min (6 steps) on 32 vCPUs (AMD EPYC), summing to 26 min.", "r²SCAN single point with band energies, 2 runs: 12 s (50 atoms, 16 k-points, bands at 1 k-point) and 11 min (200 atoms, 6 k-points, bands at 10 k-points, cell with vacuum) on 16 vCPUs (AMD EPYC).", "r²SCAN single point with band energies, 4 runs (150 atoms, 20 k-points, bands at 14 k-points, cell with vacuum): 9.9 to 11 min each on 32 vCPUs (AMD EPYC), summing to 41 min.", "HSE06 single point with band energies, 2 runs (50 atoms, 4 k-points, bands at 2 k-points): 59 to 62 s each on 32 vCPUs (AMD EPYC).", "HSE06 single point, 5 runs (100 atoms, cell with vacuum): from 5.5 min (2 k-points) to 12 min (4 k-points) on 16 vCPUs (AMD EPYC), summing to 51 min.", "Together these used 112 vCPU-hours.", "These runs were for 6 cuts of its faces together."]}}